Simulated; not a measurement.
{"formula": "Mn2ZrF8·6H2O", "space_group": "C2/c", "property": "electronic permittivity and Born charges", "method": {"name": "HSE06 perturbation theory, with the ions held, on the structure from r²SCAN+U+rVV10 (U = 1.7 eV on Mn), in its magnetic order", "program": "dft", "known_error": "In our tests of HSE06 on 15 magnetic insulators, beside four in which it gave no value or didn't finish, the electronic permittivity was typically 6% from the measured one, and no crystal's mean error was much over 10%, except in two compounds of Eu, whose values were 20 and 51% too high, but no tested crystal was molecular or hydrogen-bonded or was made of layers or chains."}, "notes": ["The indices and the reflectance, at normal incidence, hold well below the gap and above the vibrations, and the polarisability is by Clausius and Mossotti's relation. A single permittivity is a mean over directions, and the single index and the reflectance follow from the mean electronic permittivity. The principal indices are listed lowest first, and the birefringence is their spread.", "Tensors have x along a and y in the plane of a and b, and a Born tensor is that of the atom at its site's listed position, with a row for each direction of the field. An element's sites are numbered in the structure's order.", "The structure's stability wasn't tested in HSE06.", "The remaining notes are on the crystal's structure and ground state.", "In our tests on five chlorides and bromides, the gap in r²SCAN with a U was up to 1.5 eV too narrow. We have tested no fluoride, whose gap may be several eV too narrow.", "r²SCAN+U+rVV10 can choose the wrong magnetic order, or give one to a crystal that really has none."], "values": {"electronic_permittivity": 2.25, "refractive_index": 1.5, "principal_refractive_indices": [1.49, 1.5, 1.507], "birefringence": 0.017, "reflectance_below_the_gap": 0.04, "electronic_polarisability_Å3_per_formula_unit": 18.3, "electronic_permittivity_tensor": [[2.27, 0, 0.02], [0, 2.25, 0], [0.02, 0, 2.23]], "born_charges_e": [{"site": "Mn", "mean": 2.31, "tensor": [[2.43, 0.16, -0.01], [0.17, 2.37, 0.09], [0.01, 0.06, 2.12]]}, {"site": "Zr", "mean": 4.55, "tensor": [[4.6, 0, 0.17], [0, 4.61, 0], [0.08, 0, 4.44]]}, {"site": "O1", "mean": -1.17, "tensor": [[-1.18, 0.07, 0.07], [0.1, -1.11, -0.07], [0.11, -0.04, -1.2]]}, {"site": "O2", "mean": -1.12, "tensor": [[-1.19, -0.08, 0.12], [-0.13, -1.08, -0.21], [0.05, -0.2, -1.09]]}, {"site": "O3", "mean": -1.14, "tensor": [[-1.11, 0.05, -0.11], [0.02, -1.1, -0.03], [-0.19, -0.06, -1.23]]}, {"site": "H1", "mean": 0.64, "tensor": [[0.53, -0.04, -0.35], [-0.04, 0.3, -0.01], [-0.43, -0.01, 1.08]]}, {"site": "H2", "mean": 0.62, "tensor": [[0.36, -0.03, 0.05], [0.01, 0.96, 0.46], [0.07, 0.36, 0.56]]}, {"site": "H3", "mean": 0.61, "tensor": [[1.11, -0.12, -0.07], [-0.1, 0.39, -0.03], [-0.1, -0.03, 0.33]]}, {"site": "H4", "mean": 0.63, "tensor": [[0.49, -0.03, 0.31], [-0.05, 0.37, -0.03], [0.4, 0.02, 1.02]]}, {"site": "H5", "mean": 0.61, "tensor": [[0.92, 0.32, 0.15], [0.35, 0.55, 0.09], [0.17, 0.09, 0.36]]}, {"site": "H6", "mean": 0.61, "tensor": [[0.43, 0.27, 0.1], [0.31, 0.93, 0.19], [0.14, 0.21, 0.47]]}, {"site": "F1", "mean": -1.21, "tensor": [[-1.03, -0.32, -0.13], [-0.28, -1.32, 0.33], [-0.13, 0.33, -1.28]]}, {"site": "F2", "mean": -1.25, "tensor": [[-1.05, -0.2, -0.03], [-0.2, -0.86, -0.3], [0.07, -0.29, -1.83]]}, {"site": "F3", "mean": -1.23, "tensor": [[-1.43, -0.42, -0.06], [-0.38, -1.45, 0.3], [-0.1, 0.22, -0.8]]}, {"site": "F4", "mean": -1.19, "tensor": [[-1.57, 0.18, -0.13], [0.19, -1.27, -0.09], [-0.1, -0.1, -0.74]]}]}, "structure": {"cell": {"a": 11.174, "b": 8.061, "c": 12.487, "beta": 111.44}, "sites": [["Mn", "8f", 0.1784, 0.1101, 0.2131], ["Zr", "4e", 0, 0.7652, 0.25], ["O", "8f", 0.0384, 0.2996, 0.1075], ["O", "8f", 0.1868, 0.2231, 0.3678], ["O", "8f", 0.2001, 0.0222, 0.0572], ["H", "8f", 0.0495, 0.3104, 0.0332], ["H", "8f", 0.0624, 0.4075, 0.1463], ["H", "8f", 0.1073, 0.2397, 0.3829], ["H", "8f", 0.1297, 0.0267, 0.982], ["H", "8f", 0.2256, 0.4202, 0.9503], ["H", "8f", 0.2365, 0.325, 0.396], ["F", "8f", 0.0042, 0.0285, 0.8565], ["F", "8f", 0.0883, 0.3202, 0.9189], ["F", "8f", 0.1155, 0.4316, 0.7299], ["F", "8f", 0.1906, 0.1447, 0.7892]], "relaxed_in": "r²SCAN+U+rVV10 (U = 1.7 eV on Mn)", "starting_structure": "a calculated one from the Materials Project"}, "ground_state": {"method": "r²SCAN+U+rVV10", "program": "dft", "energy_above_hull_meV_per_atom": 0, "magnetic_order": "antiferromagnetic"}, "notes_on_the_results": {"notes": ["Light that passes straight through the layers has indices of 1.500 and 1.505, which differ by 0.005."]}, "run_times": {"this_property": ["HSE06 single point (58 atoms, 9 k-points, spin-polarised): 48 s on 16 vCPUs (AMD EPYC).", "HSE06 DFPT permittivity and Born charges with their ground state (58 atoms, 9 k-points, further k-points of its own for the field's response, spin-polarised): 25 min on 32 vCPUs (Intel Xeon).", "Together these used 14 vCPU-hours."]}}